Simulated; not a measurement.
{"formula": "Cs2Hg(CO3)2", "space_group": "C2/m", "property": "band gap", "method": {"name": "HSE06, without phonons or spin–orbit coupling, but for the values that name the coupling", "program": "dft", "known_error": "In our tests on 150 semiconductors to which it gave 1 to 4 eV, HSE06 missed the measured gap by 0.3 eV on average, and was up to about 1 eV too narrow in ionic ones."}, "notes": ["The change that spin–orbit coupling makes to the gap is from HSE06 made self-consistent with it.", "Coordinates of k are in the reciprocal axes of the conventional cell."], "values": {"band_gap_eV": 2.55, "gap_type": "indirect", "valence_top_at": "zone-boundary point k = (1, 0, −0.5)", "conduction_bottom_at": "Γ", "least_direct_gap_eV": 2.59, "least_direct_gap_at": "Γ", "band_gap_with_spin_orbit_eV": 2.53, "least_direct_gap_with_spin_orbit_eV": 2.57}, "structure": {"cell": {"a": 12.066, "b": 5.188, "c": 7.125, "beta": 114.14}, "sites": [["Cs", "4i", 0.1853, 0, 0.6875], ["Hg", "2a", 0, 0, 0], ["C", "4i", 0.4974, 0, 0.2113], ["O", "4i", 0.3838, 0, 0.1137], ["O", "8j", 0.0597, 0.2856, 0.266]], "relaxed_in": "r²SCAN", "starting_structure": "a calculated one from the Alexandria database"}, "ground_state": {"method": "r²SCAN", "program": "dft", "energy_above_hull_meV_per_atom": 13, "band_gap_eV": 1.41, "band_gap_with_spin_orbit_eV": 1.39, "magnetic_order": "none"}, "run_times": {"this_property": ["HSE06 single point with band energies, 2 runs (11 atoms): 8 s (30 k-points, bands at 1 k-point) and 13 s (72 k-points, bands at 3 k-points) on 16 vCPUs.", "HSE06+SOC single point with band energies (11 atoms, 30 k-points, bands at 1 k-point): 58 s on 16 vCPUs (AMD EPYC).", "Together these used 21 vCPU-minutes."]}}